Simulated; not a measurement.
{"formula": "AgPt2F11", "space_group": "I4/mcm", "property": "electric field gradients and quadrupole couplings", "method": {"name": "r²SCAN", "program": "dft", "known_error": "In our tests on 74 crystals, none a known magnet or with a U, 83 quadrupole couplings lay typically 10% from the measured ones, but small ones can be far off, and in four salts with nearly degenerate d orbitals Fe's Mössbauer splittings were mostly 1.6 to 3 times too large."}, "notes": ["The gradients are for atoms at rest. Vzz is the tensor's principal value of largest size. A site's number counts its element's sites in the structure's order.", "Spin–orbit coupling is left out, which can move the gradients at and beside Pt. In our tests it moved some heavy elements' by next to nothing, and Bi's in Bi₂Se₃ by over half.", "The gradients are those of the magnetic state, whose order, uneven filling of the orbitals or slight distortion can give a site a gradient or an asymmetry that the structure's symmetry forbids. Where it makes a site's atoms differ, the largest is given.", "The remaining notes are on the crystal's structure and ground state.", "Without a U, r²SCAN can turn an insulating oxide or halide with moments into a metal.", "The magnetic orders were compared without spin–orbit coupling, which is strong on Pt, and can change which is lowest.", "r²SCAN can give a metal moments that are too large, or that the real one lacks, and can choose the wrong order."], "caution": "Some of these results are doubtful; see the notes after them.", "values": {"sites": {"Ag": {"Vzz_1e21_V_per_m2": 7.57, "asymmetry": 0.0, "Vzz_axis": "along c"}, "Pt": {"Vzz_1e21_V_per_m2": null}, "F1": {"Vzz_1e21_V_per_m2": 26.7, "asymmetry": 0.07}, "F2": {"Vzz_1e21_V_per_m2": 30.9, "asymmetry": 0.0}, "F3": {"Vzz_1e21_V_per_m2": 22.2, "asymmetry": 0.25}}}, "structure": {"cell": {"a": 8.946, "c": 10.196}, "sites": [["Ag", "4a", 0, 0, 0.25], ["Pt", "8h", 0.1603, 0.6603, 0], ["F", "4d", 0, 0.5, 0], ["F", "8h", 0.3069, 0.8069, 0], ["F", "32m", 0.0566, 0.232, 0.3678]], "relaxed_in": "r²SCAN", "starting_structure": "a calculated one from the Alexandria database"}, "ground_state": {"method": "r²SCAN", "program": "dft", "energy_above_hull_meV_per_atom": 59, "magnetic_order": "ferromagnetic"}, "notes_on_the_results": {"notes": ["In 10²¹ V/m², Vzz comes out as −1.13 (asymmetry 0.16) at Pt. That isn't given as a value, since it's what is left of large parts that cancel, on which our codes have disagreed.", "By Löwdin's projections, Ag's d orbitals hold 9.69 electrons, and dxy + dx²−y² − (dxz + dyz)/2 − dz² is +0.08, with z along the axis of Vzz. These counts move charge from anions to cations, so they compare only between sites with like neighbours, and to about 0.03 electron. A positive imbalance makes Vzz more positive, but uneven p orbitals, which aren't counted, often outweigh it.", "At F1, F2 and F3, a coarser mesh of k-points may change the gradient by up to a quarter, or by 0.04 × 10²¹ V/m² where it is small.", "The remaining notes are on the crystal's structure and ground state.", "The crystal's relaxation began in space group Ibam with 28 atoms in the primitive cell, and ended within 0.03 Å of the higher symmetry of space group I4/mcm.", "The ground state's Fermi level lies about 0.2 eV below a gap of about 1.7 eV, with 4 holes between them for every 28 atoms.", "Spin–orbit coupling takes the ground state's largest spin moment from 0.32 to 0.20 μB."]}, "run_times": {"this_property": ["r²SCAN single point with electric field gradients, 2 runs (28 atoms, spin-polarised): 41 s (5×5×5 k-mesh) and 76 s (256 k-points) on 16 vCPUs (AMD EPYC).", "r²SCAN single point (28 atoms, 6×6×6 k-mesh, spin-polarised): 85 s on 16 vCPUs (AMD EPYC).", "Together these used 54 vCPU-minutes."]}}